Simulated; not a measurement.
{"formula": "KFeAs", "space_group": "P4/nmm", "property": "effective masses", "method": {"name": "r²SCAN+rVV10 without spin–orbit coupling or phonons, as the bare bands' conductivity masses, averaged over each edge's carriers at 300 K", "program": "The DFT code and BoltzTraP2 26.3.1", "known_error": "We have no test on magnets, whose masses depend strongly on the functional."}, "notes": ["A carrier's mass is the harmonic mean over directions.", "The distance to the next band is the least at one k-point, among the states within 0.1 eV of the edge.", "The masses are averaged over magnetic domains.", "The moments are held in their order, which a real crystal may have lost at 300 K. Another order, even of nearly the same energy, can halve or double a heavy mass.", "The remaining notes are on the crystal's structure and ground state.", "r²SCAN puts the magnetic metals Cr, Fe and Co too low in energy beside many of their compounds, so one that has been made can seem unstable, most of all where that element is among its competing phases.", "In square sheets of Fe in tetrahedra, r²SCAN gives moments that are too large, and often a gap. Real crystals with such sheets are mostly metals, with smaller moments or, as in FeSe and LiFeAs, no magnetic order.", "r²SCAN+rVV10 can choose the wrong magnetic order, or give one to a crystal that really has none."], "caution": "Some of these results are doubtful; see the notes after them.", "structure": {"origin_choice": 2, "cell": {"a": 4.182, "c": 7.715}, "sites": [["K", "2c", 0.25, 0.25, 0.3525], ["Fe", "2a", 0.75, 0.25, 0], ["As", "2c", 0.25, 0.25, 0.8246]], "relaxed_in": "r²SCAN+rVV10", "starting_structure": "a guess, made by putting other elements into another crystal's structure, and relaxing or resizing it with learned potentials"}, "values": {"electron_mass_mₑ": 0.97, "electron_masses_by_direction_mₑ": {"in the ab plane": 0.69, "along c": 5.8}, "electron_density_of_states_mass_mₑ": 1.3, "effective_density_of_conduction_states_at_300_K_per_cm3": 3.6e+19, "distance_to_the_next_conduction_band_of_its_spin_eV": 0.14, "hole_mass_mₑ": 1.6, "hole_masses_by_direction_mₑ": {"in the ab plane": 1.1, "along c": 18}, "hole_density_of_states_mass_mₑ": 3.7, "effective_density_of_valence_states_at_300_K_per_cm3": 1.8e+20, "distance_to_the_next_valence_band_of_its_spin_eV": 0.32}, "ground_state": {"method": "r²SCAN+rVV10", "program": "dft", "energy_above_hull_meV_per_atom": 28, "magnetic_order": "antiferromagnetic"}, "notes_on_the_results": {"notes": ["The gap of these bands, 0.65 eV, is well under HSE06's, 1.41, but HSE06 can overstate the gaps of such compounds, so either may be the nearer.", "The magnetic cell is twice as large as the crystal's primitive cell. That folds the bands, so the next band can be the same one, brought from another wavevector.", "The remaining notes are on the crystal's structure and ground state.", "The crystal's relaxation moved far from the starting structure.", "The crystal's strongest bonds, judged by their lengths, formed layers before its relaxation, and now form a three-dimensional network.", "In its magnetic order, a distortion strains the crystal by up to 1.6%, which is averaged out in the structure that is given."]}, "run_times": {"this_property": ["r²SCAN+rVV10 single point with band energies, 6 runs (12 atoms, 147 k-points, spin-polarised): from 16 s (bands at 40 k-points) to 2.6 min (bands at 320 k-points) on 16 vCPUs (Intel Xeon), summing to 5.7 min.", "BoltzTraP2, band interpolation and Boltzmann transport (12 atoms, 10 bands, 570 irreducible k-points): 18 s on 4 vCPUs (Intel Xeon).", "Together these used 92 vCPU-minutes."]}}